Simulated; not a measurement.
{"formula": "MoF4", "space_group": "P1", "property": "altermagnetism and spin splitting", "method": {"name": "r²SCAN+U+rVV10 (U = 2.7 eV on Mo)", "program": "dft", "known_error": "Its classing of a given order agreed with a second analysis for all 137 antiferromagnets in our tests, so it is as sure as the calculated order and structure."}, "notes": ["In the calculated order, spins are parallel out to 3.40 Å, and opposed in all of the Mo1–Mo2 pairs at 3.78 Å and in all of the Mo1–Mo1 pairs at 4.92 Å. An element's sites are numbered as they come in the structure. The real crystal's pattern can be another.", "The remaining notes are on the crystal's structure and ground state.", "r²SCAN+U+rVV10 can choose the wrong magnetic order, or give one to a crystal that really has none."], "caution": "The crystal's structure or ground state is in some doubt; see the notes after the results.", "structure": {"cell": {"a": 4.915, "b": 5.225, "c": 5.574, "alpha": 117.47, "beta": 102.42, "gamma": 90.01}, "sites": [["Mo", "1a", 0, 0, 0], ["Mo", "1a", 0.4451, 0.5024, 0.0048], ["F", "1a", 0.1661, 0.6352, 0.7659], ["F", "1a", 0.1656, 0.136, 0.7656], ["F", "1a", 0.2741, 0.3773, 0.2508], ["F", "1a", 0.287, 0.8777, 0.251], ["F", "1a", 0.6153, 0.3559, 0.7105], ["F", "1a", 0.6915, 0.8492, 0.6977], ["F", "1a", 0.7554, 0.3244, 0.1664], ["F", "1a", 0.7676, 0.8293, 0.1669]], "relaxed_in": "r²SCAN+U+rVV10 (U = 2.7 eV on Mo)", "starting_structure": "a calculated one from the Materials Project"}, "values": {"is_altermagnet": false, "largest_spin_moment_within_a_sphere_μB": 1.0}, "ground_state": {"method": "r²SCAN+U+rVV10", "program": "dft", "energy_above_hull_meV_per_atom": 22, "magnetic_order": "antiferromagnetic"}, "notes_on_the_results": {"notes": ["It isn't an altermagnet, since a translation takes one spin's atoms to the other's, which makes the two spins' bands the same at every k-point. None of the orders that were searched is one.", "The remaining notes are on the crystal's structure and ground state.", "The crystal's relaxation moved far from the starting structure.", "The crystal's structure is within 0.1 Å of space group Cm.", "Another structure of this formula, one built by analogy with a form of CrF₄, in space group C2/c, lies 8 meV per atom below the crystal.", "A U works against bonds between atoms of Mo or W, and favours moments in their place. In this crystal, atoms of Mo or W have moments, and their polyhedra share edges or faces. Not all such neighbours really bond. But if these do, their moments, their couplings and the gap may be false, and a form with shorter bonds may be more stable.", "The gap in r²SCAN+U+rVV10 may be too narrow, but a U on Mo or W can also open a gap in a crystal that is really a metal."]}}